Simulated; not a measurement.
{"formula": "Zn2AlO2N", "space_group": "Cmc2_1", "property": "point defect", "of": {"defect": "O on N's site"}, "method": {"name": "HSE06 supercell at one k-point, with the atoms held where r²SCAN left them after a search in PBEsol, and corrected for its size", "program": "VASP 6.6.1, with our DFT code for the band gap and the permittivities, and pydefect 0.10.1 for the correction", "known_error": "This sort of defect wasn't checked systematically, but donors' levels deeper than 0.1 eV were 0.3 eV from measured ones on average, and anion vacancies' 0.5 eV."}, "notes": ["Charges from +1 to −1 were calculated, in a supercell of 72 atoms whose images lie 9.5 Å apart. There, at one mean-value k-point, away from Γ, VASP relaxed eleven defect structures with PBEsol, and then, with r²SCAN, the best at each charge that the defect held. A relaxation stops, often at its first step in the second functional, once it is predicted to gain under 4 meV more in the first or 8 meV in the second, and that gain is counted. One that runs out of steps may have up to 50 meV left. The size correction (after Kumagai and Oba) uses a static permittivity of 8.0 to 10.1 by axis.", "Only the nearest neighbours are listed, so longer bonds may be left out.", "The remaining notes are on the crystal's structure and ground state.", "The gap of an oxide of Zn, Cd, In or tetravalent Sn in r²SCAN is often half the real one."], "caution": "Some of these results are doubtful; see the notes after them.", "values": {"host_band_gap_eV": 3.31, "stable_charges": [1, 0], "transition_levels": [{"charges": "+1/0", "above_valence_band_eV": 3.26, "below_conduction_band_eV": 0.05, "kind": "shallow donor"}]}, "structure": {"cell": {"a": 9.463, "b": 5.531, "c": 5.169}, "sites": [["Zn", "8b", 0.1594, 0.1751, 0], ["Al", "4a", 0, 0.3406, 0.4963], ["O", "8b", 0.1551, 0.1761, 0.6045], ["N", "4a", 0, 0.3548, 0.1405]], "relaxed_in": "r²SCAN", "starting_structure": "a calculated one from the Alexandria database"}, "ground_state": {"method": "r²SCAN", "program": "our DFT code", "energy_above_hull_meV_per_atom": 10, "magnetic_order": "none"}, "notes_on_the_results": {"notes": ["VASP then ran HSE06 on two of the defect's structures and on the perfect cell, with the atoms held. Those are the states that were stable in r²SCAN or might become so, and the hybrid hasn't tested any other charge. The valence-band top is the perfect cell's highest level, moved by r²SCAN's step from its k-point to the true top, and the gap of 3.3 eV is HSE06's by our DFT code.", "As the Fermi level rises through the gap, the defect's charge goes from +1 to 0. (+1/0) is shallow: no deeper state of its electron was found, and a hydrogen-like model with a calculated band mass of 0.28 free-electron masses binds it by roughly 0.049 eV. No negative state was found to be stable in the gap.", "Counting from the valence-band top, the study from r²SCAN's energies, in the same gap, has (+1/0) shallow, about 0.049 eV from the conduction-band bottom by a hydrogen-like model.", "At a charge of +1, it has 2 Al at 1.85 Å and 2 Zn at 2.08 Å, where N had 2 Al at 1.84 Å and 2 Zn at 1.95 Å.", "In HSE06 some of the charge is in a band at a charge of 0, so that state is left out.", "At a charge of −1 the extra electrons spread widely from each of the search's usual starting structures that settled in PBEsol, whose conduction band lies too low. So four distorted starting structures were relaxed again at a k-point where that band lies 1.16 eV higher. The lowest structure that kept those electrons localised was relaxed in r²SCAN at the usual k-point, but gave no such state there. A DX centre isn't ruled out.", "These further numbers aren't settled. A state at a charge of 0 isn't counted, since some of the charge is in a band. If it is counted, then by HSE06's own states, at +1 and 0, (+1/0) lies 0.28 eV inside the conduction band. The energy of so spread an electron depends on the cell. At its one k-point, the perfect crystal's lowest empty level lies 0.81 eV above the conduction-band bottom, and the electron gains up to 0.16 eV by exchange with itself.", "A shallow level's depth isn't the hybrid's own, since the model takes its mass and permittivity from the study in r²SCAN. HSE06 often makes so wide a gap too narrow, by a few tenths of an eV or, in the widest, by over 2 eV, so levels may lie further from one edge or both than is given, and one just inside the true gap may be missed."]}, "run_times": {"this_property": ["Our DFT code, r²SCAN single point (12 atoms, 72 k-points): 8 s on 4 vCPUs (AMD EPYC).", "Our DFT code, HSE06 single point with band energies (12 atoms, 105 k-points, bands at 4 k-points): 80 s on 16 vCPUs (AMD EPYC).", "Our DFT code, r²SCAN single point with band energies (12 atoms, 126 k-points, bands at 4 k-points): 25 s on 4 vCPUs (Intel Xeon Platinum 8259CL).", "Our DFT code, r²SCAN DFPT Γ-point phonons, permittivity and Born charges with their ground state (12 atoms, 120 k-points, further k-points of its own for the field's response): 38 s on 16 vCPUs (AMD EPYC).", "pydefect, finite-size charge corrections, 12 runs: 2 to 3 s each on 4 vCPUs, summing to 26 s.", "Its runs, timed or not, include those on the perfect crystal, and the semilocal search for the defect's structures."]}}